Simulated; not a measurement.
{"film": "amorphous In–Ga oxide (In:Ga = 1:5)", "defect": "one added H", "method": "Plane-wave PAW DFT in VASP 6.6.1, with the potentials In_d, Ga_d_GW, Zn, O and H, at 450 eV, in a periodic amorphous cell of about 72 metal atoms, made self-consistent at the one k-point (¼, ¼, ¼). Each run begins with a rough one in PBEsol, which in a charged cell gives a BRMIX warning, as it starts from neutral atoms. Every run is a single point at a structure that r²SCAN relaxed in our DFT code, in a cell that a learned potential had quenched. A defect's structure is a minimum from a search about one site. It needn't be the lowest there, nor its charge the stable one. The cell has one defect for about 100 O, and a uniform background cancels any charge. Its O are matched to the perfect film's by the least movement, which also names any vacant site, and a distance from the defect is from the nearest of that site and its H. r²SCAN and LAK are meta-GGAs, and HSE06 is a screened hybrid. A shift is a core electron's binding energy, as XPS sees it, less its element's mean in the perfect cell. An initial-state shift has no hole, and is that of the depth of r²SCAN's 1s level, for the metals too. A shift with the hole comes from the cost in total energy of taking an electron from one atom's O 1s, In 3d, Ga 2p or Zn 2p shell and out of the cell, while the valence electrons relax, without spin, and the atoms and the other core electrons are held. That cost less the 1s level's depth is set against its mean over eight O, or two atoms of that metal, drawn at random from the perfect cell, and the difference is added to the initial-state shift. A defect's cell is aligned with the perfect one on the levels of the half of the atoms that lie furthest from the defect. The atoms described are any hydroxyl's O, the nearest metal to any H on metal and, where electrons are trapped, the nearby metal or pair of metals whose spheres gain most s electrons in r²SCAN. Beside an H, those must also match the metals that hold the electrons in our DFT code. If that leaves no O or no metal, the most changed one is added, which is that within 4 Å whose 1s level the defect moves most, up or down. In, Ga and Zn count as bonded to O within 2.65, 2.35 and 2.5 Å, and to H within 2.45, 2.2 and 2.25, and H to O within 1.3.", "film's_making": "The film is modelled by 8 cubic, periodic and stoichiometric cells of 180 atoms, with no surface and no hydrogen of their own. A learned potential cooled each from a melt, at 10 K/ps from 1,900 to 700 K, at no pressure. r²SCAN relaxed the cells to zero pressure, though a cube keeps a shear stress of about 1 GPa, and aged them: it put a vacancy (neutral, and +2) or a proton at each O, or a hydride beside each metal atom, relaxed, undid that and relaxed again, and kept any form that was over 0.04 eV lower with no O–O or metal–metal bond. A wider search can still find lower ones. A sputtered or ALD film isn't made so, and its structure may differ.", "known_errors": "An initial-state shift can have the wrong sign beside a defect: in our first 450 or so defects, r²SCAN's hole added 0.4 to 1.0 eV at a hydroxyl, and took 0.3 to 1.0 eV from a metal with trapped electrons, 0.2 ± 0.1 from a hydride's metal and 0.1 ± 0.2 from an O beside a vacancy. Beside a charged defect that was alone, with no free carriers, the shifts would be roughly 0.2 eV higher for each positive charge and lower for each negative one, which can be 100% of them, and that isn't added. The few drawn atoms leave the zero of the shifts with a hole unsure by about 0.04 eV, or 8% of a shift of 0.5 eV. In five defects' cells, a cutoff of 600 eV or four k-points moved r²SCAN's shifts by at most 0.01 eV, or 2% of their mean size. Between gases, such shifts were within about 5% of those of PySCF with all electrons, though each metal had only two or three gases. No larger cell was tried, and no second code has repeated a film.", "lab_check": "Against hydroxyls' measured O 1s shifts in eight crystalline hydroxides and oxyhydroxides, r²SCAN's were 14% (0.16 eV) off on average, mostly too small, which passes our bar of 25%. LAK's and HSE06's were 12% off. In amorphous InGaZnO₄, ZnGa₂O₄ and ZnAl₂O₄, seven separations of O 1s from a metal's line, less the same in that metal's own oxide, were 92% (0.23 eV) off in r²SCAN, which misses that bar, though the sources themselves scatter by 0.1 to 0.3 eV. The shifts of metal–metal bonds in GaSe and InSe had the right sign and were 33% too small, but are too few for a test. No shift at a vacancy or a hydride was checked.", "series": "XPS shifts: added H atoms in amorphous In–Ga oxide (In:Ga = 1:5)", "cell": {"name": "cell 2, site 98", "atoms_with_no_defect": "In12 Ga60 O108", "side_Å": 12.98, "film's_density_g/cm³": 5.5}, "charge": "−1", "hydrogen_is": "H on metal", "atoms_within_4_Å_of_the_defect_or_described_below,_by_their_numbers_in_this_cell,_xyz_in_Å": "H 180: 0.00 0.00 0.00; Ga 67: 1.28 -0.23 -0.80; O 79: -2.24 0.22 -0.91; Ga 66: -1.24 1.68 -1.33; In 2: -2.03 -1.46 0.32; O 98: -0.74 2.49 0.27; O 110: 2.57 -0.23 0.63; O 82: -1.87 -0.04 1.90; O 72: -0.09 0.91 -2.54; O 102: -0.44 -2.77 0.02; O 132: 0.59 -1.44 2.35; O 168: 1.47 -1.71 -1.91; Ga 38: -1.85 1.78 1.60; O 75: 2.54 0.88 -1.61; Ga 70: 2.09 -0.47 2.35; Ga 14: -0.97 -0.96 3.35; Ga 52: -1.18 -0.45 -3.43; Ga 16: 0.27 -3.23 -1.74; Ga 31: 0.24 -3.28 1.74; O 77: 1.80 3.23 0.60; Ga 21: 1.81 2.21 -2.61; O 106: -1.05 -2.32 -2.98; O 107: 2.06 1.23 3.18", "about_this_form": ["This form came from a search for H on metal, which usually isn't the lowest at this charge: in r²SCAN a hydroxyl beside a metal–metal bond is often lower.", "The film doesn't go back once this defect is undone, so its changes include a lasting rearrangement."], "atoms": [{"line": "O 1s of atom 79", "is": "the most changed O within 4 Å", "neighbours_(and_how_many_O_each_metal_has)": "Ga at 1.81 Å (4 O), Ga at 1.97 Å (5 O), In at 2.10 Å (5 O)", "from_the_defect_Å": 2.43, "in_the_perfect_film": "Ga at 1.85 Å (4 O), Ga at 1.96 Å (5 O), In at 2.13 Å (5 O)", "moved_from_there_Å": 1.7, "initial-state_shift_in_r²SCAN_eV": -0.6, "of_which_the_change_from_the_perfect_film_eV": -0.28, "shift_with_the_hole_eV": {"r²SCAN": -0.66, "LAK": -0.68, "HSE06": -0.66}}, {"line": "Ga 2p of atom 67", "is": "the nearest metal to an H on metal", "neighbours": "O at 1.86, 1.87 and 1.92 Å; H at 1.53 Å; nearest metal Ga at 2.94 Å", "from_the_defect_Å": 1.53, "in_the_perfect_film": "O at 1.85, 1.87, 1.88 and 1.89 Å; nearest metal Ga at 2.96 Å", "moved_from_there_Å": 0.09, "initial-state_shift_in_r²SCAN_eV": -0.39, "of_which_the_change_from_the_perfect_film_eV": -0.32, "shift_with_the_hole_eV": {"r²SCAN": -0.47, "LAK": -0.5, "HSE06": -0.53}}], "other_atoms_within_4_Å": {"columns": "the atom (and its neighbours), its distance from the defect in Å, its initial-state shift in r²SCAN, and the change in that from the perfect film, in eV", "rows": ["Ga 66 (4 O, was 5 O) 2.48 -0.17 -0.21", "In 2 (5 O) 2.52 0.08 -0.16", "O 98 (Ga3) 2.61 0.24 0.22", "O 110 (Ga3) 2.66 -0.37 -0.25", "O 82 (InGa2) 2.66 0.07 0.09", "O 72 (Ga3) 2.70 -0.19 0.10", "O 102 (InGa2) 2.80 -0.07 0.24", "O 132 (Ga3) 2.81 -0.03 0.00", "O 168 (Ga3) 2.95 -0.20 -0.17", "Ga 38 (4 O) 3.03 0.36 0.11", "O 75 (Ga3) 3.14 -0.35 0.01", "Ga 70 (4 O) 3.18 0.22 0.01", "Ga 14 (5 O) 3.62 -0.03 0.01", "Ga 52 (4 O) 3.66 -0.22 -0.58", "Ga 16 (6 O) 3.68 -0.07 0.00", "Ga 31 (5 O, was 6 O) 3.72 0.40 0.09", "O 77 (Ga3) 3.75 -0.64 0.07", "Ga 21 (5 O) 3.87 0.06 0.20", "O 106 (In2Ga2) 3.91 0.08 -0.10", "O 107 (Ga3) 3.98 1.18 0.05"]}, "initial-state_shifts_in_r²SCAN_of_the_cell's_108_O": {"mean_change_from_the_perfect_film_of_the_12_within_4_Å_eV": 0.0, "greatest_eV": {"here": 1.18, "at_the_same_sites_in_the_perfect_film": 1.13}, "number_over_+0.8_eV": {"here": 2, "at_the_same_sites_in_the_perfect_film": 2}}, "rough_addition_to_the_shifts_beside_the_defect_if_it_were_alone,_with_no_background_or_free_carriers,_as_a_point_charge_in_the_film's_calculated_static_permittivity_eV": -0.22, "mean_seconds_for_one_hole_on_16_vCPUs,_with_the_last_two_starting_from_r²SCAN's_orbitals": {"the start in PBEsol": 314, "r²SCAN": 508, "LAK": 562, "HSE06": 3186}, "run_times": ["r²SCAN ground state, with core levels and field gradients, in VASP, 2 runs (180 to 181 atoms): 512 to 622 s each on 16 vCPUs (AMD EPYC, Intel Xeon).", "single points with a core hole in r²SCAN, then LAK, then HSE06, in VASP, 2 runs (181 atoms): 4,311 to 4,832 s each on 16 vCPUs (AMD EPYC).", "LAK ground state, with core levels and field gradients, in VASP (181 atoms): 836 s on 16 vCPUs (AMD EPYC).", "HSE06 ground state, with core levels and field gradients, in VASP (181 atoms): 3,547 s on 16 vCPUs (AMD EPYC)."]}